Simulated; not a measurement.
{"formula": "BaAl2GeS6", "space_group": "P1", "property": "Seebeck coefficient against doping and temperature", "of": {"carriers": "electrons"}, "method": {"name": "Boltzmann equation at a constant relaxation time, on HSE06's bands with spin–orbit coupling, as our own script fitted them to its levels and r²SCAN's", "program": "The DFT code and BoltzTraP2 26.3.1", "known_error": "In our only tests with gaps over 1 eV in r²SCAN, on three oxides and TiCoSb, whose gaps reach 2.2 eV, it fell short of all 14 measured coefficients, typically by a third."}, "notes": ["BoltzTraP2 interpolated the bands from 576 k-points that symmetry leaves distinct, and misses further points near the edges by about 1 meV.", "Each mass is that of one parabolic band with as many electrons and the same conductivity or Seebeck coefficient.", "The values without an axis are for grains of all orientations side by side. In so low a symmetry the axes are the conductivity's principal ones, which are found anew at each doping and temperature.", "While one sign of carrier conducts, the coefficient depends on how the relaxation time changes with energy, and not on its length. The second set of values has scattering in proportion to the density of states, which in doped crystals missed measurements by more, nearly always falling short, and sometimes had the wrong sign.", "The highest power factor is sought among the dopings of 10¹⁷ to 10²¹ per cm³ that give the coefficient the carriers' own sign, and leave the Fermi level within 0.5 eV of the gap.", "Doping only moves the Fermi level in the static crystal's bands, which is crude at 10²¹ per cm³. Phonon drag and polarons are left out, and whether the crystal can be so doped or so heated isn't calculated.", "The remaining notes are on the crystal's structure and ground state.", "The gap in r²SCAN is typically 20 to 30% too narrow, by our tests."], "values": {"net_doping_per_cm3": [1e+18, 1e+19, 1e+20, 1e+21], "seebeck_coefficient_microvolt_per_K": {"300 K": [-618, -422, -237, -78], "600 K": [-709, -511, -315, -128], "900 K": [-752, -554, -356, -164]}, "seebeck_coefficient_with_scattering_by_density_of_states_microvolt_per_K": {"300 K": [-467, -274, -119, -53], "600 K": [-622, -425, -237, -91], "900 K": [-703, -505, -311, -147]}, "seebeck_coefficient_by_axis_microvolt_per_K": {"best conducting": {"300 K": [-620, -423, -234, -67], "600 K": [-698, -499, -302, -112], "900 K": [-736, -538, -340, -146]}, "second": {"300 K": [-616, -420, -238, -90], "600 K": [-719, -521, -325, -139], "900 K": [-763, -564, -366, -172]}, "third": {"300 K": [-617, -422, -244, -93], "600 K": [-727, -529, -333, -148], "900 K": [-775, -577, -379, -188]}}, "conductivity_over_relaxation_time_1e18_per_ohm_m_s": {"300 K": [0.029, 0.29, 2.7, 20], "600 K": [0.021, 0.21, 2.0, 17], "900 K": [0.017, 0.17, 1.6, 14]}, "conductivity_over_relaxation_time_by_axis_1e18_per_ohm_m_s": {"best conducting": {"300 K": [0.048, 0.48, 4.5, 32], "600 K": [0.033, 0.33, 3.2, 25], "900 K": [0.024, 0.24, 2.4, 20]}, "second": {"300 K": [0.024, 0.24, 2.2, 17], "600 K": [0.018, 0.18, 1.8, 15], "900 K": [0.015, 0.15, 1.5, 13]}, "third": {"300 K": [0.015, 0.15, 1.3, 11], "600 K": [0.011, 0.11, 1.1, 10], "900 K": [0.01, 0.1, 1.0, 9.3]}}, "fermi_level_above_the_conduction_band_bottom_eV": {"300 K": [-0.1, -0.04, 0.02, 0.12], "600 K": [-0.29, -0.17, -0.05, 0.1], "900 K": [-0.5, -0.32, -0.14, 0.06]}, "conductivity_mass_in_electron_masses": {"300 K": [0.97, 0.98, 1.0, 1.4], "600 K": [1.4, 1.4, 1.4, 1.7], "900 K": [1.7, 1.7, 1.7, 2.0]}, "seebeck_mass_in_electron_masses": {"300 K": [2.6, 2.7, 2.8, 2.7], "600 K": [2.7, 2.7, 2.7, 2.4], "900 K": [2.5, 2.5, 2.5, 2.3]}, "highest_power_factor_over_relaxation_time_1e10_W_per_m_K2_s": {"300 K": 18, "600 K": 31, "900 K": 39}, "doping_at_that_power_factor_per_cm3": {"300 K": 3e+20, "600 K": 5e+20, "900 K": 8e+20}, "seebeck_coefficient_at_that_power_factor_microvolt_per_K": {"300 K": -157, "600 K": -179, "900 K": -185}, "gap_of_these_bands_eV": 3.87}, "structure": {"cell": {"a": 6.237, "b": 6.273, "c": 6.379, "alpha": 99.54, "beta": 102.23, "gamma": 99.3}, "sites": [["Ba", "1a", 0, 0, 0], ["Al", "1a", 0.2039, 0.4771, 0.5888], ["Al", "1a", 0.4669, 0.6142, 0.1742], ["Ge", "1a", 0.6193, 0.1909, 0.4481], ["S", "1a", 0.1377, 0.5661, 0.2599], ["S", "1a", 0.2957, 0.1409, 0.5404], ["S", "1a", 0.4289, 0.7396, 0.8628], ["S", "1a", 0.5686, 0.2819, 0.1229], ["S", "1a", 0.7464, 0.8777, 0.4145], ["S", "1a", 0.8879, 0.4154, 0.7156]], "relaxed_in": "r²SCAN", "starting_structure": "a guess, made by putting other elements into another crystal's structure, and relaxing or resizing it with learned potentials"}, "ground_state": {"method": "r²SCAN", "program": "dft", "energy_above_hull_meV_per_atom": 6, "magnetic_order": "none"}, "notes_on_the_results": {"notes": ["The bands are r²SCAN's, corrected by a fit to HSE06's own levels at 56 k-points. Near the edges the fit misses a point that is left out of it by about 8 meV, on average.", "The bands have a gap of 3.87 eV, against a gap of 3.23 eV in r²SCAN with spin–orbit coupling.", "Within 0.3 eV of their bottom, the conduction bands have minima at the zone-boundary point k = (0, 0.5, −0.5) (one valley), at the zone-boundary point k = (0.5, −0.5, 0) (one valley, 0.02 eV higher), at a point near k = (−0.58, 0.43, 0.4) (2 valleys, 0.03 eV higher), at the zone-boundary point k = (0.5, 0, −0.5) (one valley, 0.08 eV higher) and further off at other points. Here k is in the reciprocal axes of the conventional cell. Valleys with a barrier of under 15 meV between them count as one."]}, "run_times": {"this_property": ["r²SCAN+SOC single point with band energies, 7 runs (10 atoms, 48 k-points): from 9 s (bands at 14 k-points) to 54 s (bands at 152 k-points) on 16 vCPUs, summing to 4.1 min.", "Gaussian-process model of a hybrid's correction to the bands, 3 runs: 3 to 7 s each on 4 vCPUs (AMD EPYC), summing to 14 s.", "HSE06+SOC single point with band energies, 2 runs (10 atoms, 3×3×3 k-mesh, light settings): 2.9 min (bands at 19 k-points) and 3.2 min (bands at 23 k-points) on 16 vCPUs (Intel Xeon).", "BoltzTraP2, band interpolation and Boltzmann transport (10 atoms, 20 bands, 576 irreducible k-points): 11 s on 4 vCPUs (AMD EPYC).", "BoltzTraP2, band interpolation and search for valleys (10 atoms, 20 bands, 576 irreducible k-points): 6 s on 4 vCPUs (AMD EPYC).", "Together these used 2.8 vCPU-hours."]}}